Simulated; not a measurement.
{"formula": "SrCrF4", "space_group": "C2/c", "property": "orbital make-up of the electronic states", "method": {"name": "r²SCAN+U (U = 1 eV on Cr), with Löwdin's projections of the states", "program": "our DFT code", "known_error": "In our tests on eleven compounds of Cr to Ni, VASP's U, which acts on other orbitals than our DFT code's, gave the d states 1 to 9 points more of the valence edge, in one made the lowest empty state another band's, and moved the d states' centre up by up to 0.4 eV and the anion's p down by up to 0.6 in the five where those were compared, while another choice of orbitals often changes a share by 10 to 60% of itself."}, "notes": ["Our DFT code projects the states on free atoms' orbitals, made orthogonal by Löwdin's method, and our own script averages over energy, so counts and shares are approximate.", "A shell's centre is the mean energy of the middle 80% of its filled states, over all its element's atoms, and its marks are the means around their 10% and 90% points. Its count includes its share of the bonds, so a formally empty shell has one too.", "What a shell has below the lowest energy that is counted, as in the 2s bands of N, O and F, is left out, so its count can be short.", "Energies are from the valence-band top, and states are counted down to −12 eV. A shell may have gaps between its marks, so its centre is a mean and needn't be a level. Weight in a distant band can pull a mark far out, and the centre too.", "The U lowers the filled states of the shell that it acts on and raises the empty ones, so these figures depend on its size.", "The shares of the highest filled and the lowest empty state are means over any states that are degenerate with them. Those within 0.3 eV can differ, since a flatter band nearby can outweigh that state.", "The rest of the states lies in shells that aren't named, such as most elements' outer s, or in no orbital, as between the atoms. Most metals' empty p shells aren't projected on, so their neighbours' counts and shares take in part of that weight.", "The empty d shell of Sr is projected on for the shares, and not for the counts.", "The d shell of Sr is wide enough to take in part of the neighbours' states, so its weight in the filled states can be too high.", "The remaining notes are on the crystal's structure and ground state.", "In our tests on five chlorides and bromides, the gap in r²SCAN with a U was up to 1.5 eV too narrow. We have tested no fluoride, whose gap may be several eV too narrow.", "r²SCAN+U can choose the wrong magnetic order, or give one to a crystal that really has none."], "caution": "The crystal's structure or ground state is in some doubt; see the notes after the results.", "values": {"filled_shells": {"Cr 3d": {"electrons_per_atom": 4.3, "centre_eV": -1.17, "lower_mark_eV": -5.7, "upper_mark_eV": -0.1}, "F 2p": {"electrons_per_atom": 5.7, "centre_eV": -5.24, "lower_mark_eV": -6.2, "upper_mark_eV": -4.4}}, "shares_within_0.3_eV_of_the_valence_band_top_percent": {"Cr 3d": 83, "F 2p": 10, "Sr 4d": 1, "the rest": 6}, "shares_within_0.3_eV_of_the_conduction_band_bottom_percent": {"Cr 3d": 79, "F 2p": 13, "Sr 4d": 2, "the rest": 6}, "shares_of_the_highest_filled_state_percent": {"Cr 3d": 81, "F 2p": 13, "the rest": 6}, "shares_of_the_lowest_empty_state_percent": {"Cr 3d": 79, "F 2p": 11, "Sr 4d": 3, "the rest": 7}, "other_spins_edge_below_the_valence_band_top_eV": 4.1, "other_spins_edge_above_the_conduction_band_bottom_eV": 0.27, "top_and_bottom_have_opposite_spins": false}, "structure": {"cell": {"a": 7.171, "b": 11.205, "c": 5.627, "beta": 128.79}, "sites": [["Sr", "4e", 0, 0.1271, 0.25], ["Cr", "4e", 0, 0.6159, 0.25], ["F", "8f", 0.1674, 0.265, 0.6842], ["F", "8f", 0.2293, 0.4989, 0.2903]], "relaxed_in": "r²SCAN+U (U = 1 eV on Cr)", "starting_structure": "a calculated one from the Alexandria database"}, "ground_state": {"method": "r²SCAN+U", "program": "our DFT code", "energy_above_hull_meV_per_atom": 37, "magnetic_order": "ferromagnetic"}, "notes_on_the_results": {"notes": ["The remaining notes are on the crystal's structure and ground state.", "The crystal lies 37 meV per atom above another structure of this formula, a measured one (COD 1534091) in space group I4/mcm.", "The lowest calculated mixture of competing phases rests on the fitted energy of Cr, with which that metal's compounds are usually off by 0.1 eV for each of its atoms, and seldom by over 0.3. Alloys and other metal-rich compounds of Cr are left out in r²SCAN+U, and one of them might lower the mixture.", "The electrons with a U may settle in several states, and this is the lowest that a search found in this cell."]}, "run_times": {"this_property": ["Our DFT code, r²SCAN+U single point with density of states, 2 runs (12 atoms, 5×5×5 k-mesh, 11×11×11 k-mesh for the density of states, spin-polarised): 36 to 63 s each on 16 vCPUs.", "Of these, the runs added for the analysis of the shells (methods run: r²SCAN+U) used 17 vCPU-minutes.", "Of these, the runs added for the analysis of the band edges (methods run: r²SCAN+U) used 9.6 vCPU-minutes.", "A calculation may also rest on runs that weren't added for it."]}}